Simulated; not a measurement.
{"formula": "FrAm2Ta3O10", "space_group": "P4/mmm", "property": "altermagnetism and spin splitting", "method": {"name": "r²SCAN", "program": "dft", "known_error": "Its classing of a given order agreed with a second analysis for all 137 antiferromagnets in our tests, so it is as sure as the calculated order and structure."}, "notes": ["These values belong to the calculated collinear order, which may well not be the real one, and another order would have others.", "The values leave out spin–orbit coupling.", "The remaining notes are on the crystal's structure and ground state.", "Nearly all the compounds of Am and Fr from which the hull is built are copies of like elements' compounds, so a missing competing phase is likelier than usual.", "A partly filled 5f shell has several states in r²SCAN, and a calculation can end in one that is up to 0.1 eV per atom above the lowest, with another gap and another ranking of the magnetic orders. In our tests against measurement, r²SCAN bound trivalent americium too weakly, by about 0.8 eV for each Am atom, and tetravalent by 0.4. So it can make americium divalent where it really isn't.", "The moments on americium are the spins alone, without the orbital moment. In trivalent americium, the usual kind, the orbital moment cancels the spin, so americium may really have no moment.", "r²SCAN puts the filled 5f levels of americium too high and the empty ones too low, which can close a gap.", "Without a U, r²SCAN can turn an insulating oxide or halide with moments into a metal.", "r²SCAN can give a metal moments that are too large, or that the real one lacks, and can choose the wrong order."], "structure": {"cell": {"a": 3.953, "c": 15.511}, "sites": [["Fr", "1a", 0, 0, 0], ["Am", "2g", 0, 0, 0.3572], ["Ta", "1d", 0.5, 0.5, 0.5], ["Ta", "2h", 0.5, 0.5, 0.223], ["O", "2e", 0, 0.5, 0.5], ["O", "2h", 0.5, 0.5, 0.1087], ["O", "2h", 0.5, 0.5, 0.3728], ["O", "4i", 0, 0.5, 0.249]], "relaxed_in": "r²SCAN", "starting_structure": "a guess, made by putting other elements into another crystal's structure, with its cell estimated from like compounds, by learned potentials and a fit to DFT's volumes"}, "values": {"is_altermagnet": false, "largest_spin_moment_within_a_sphere_μB": 6.22}, "ground_state": {"method": "r²SCAN", "program": "dft", "energy_above_hull_meV_per_atom": 0, "magnetic_order": "antiferromagnetic"}, "notes_on_the_results": {"notes": ["In the calculated order, spins are opposed in all of the Am–Am pairs at 3.95 Å and in all at 4.43 Å. The real crystal's pattern can be another.", "It isn't an altermagnet, since a translation takes one spin's atoms to the other's, which makes the two spins' bands the same at every k-point. None of the orders that were searched is one.", "The remaining notes are on the crystal's structure and ground state.", "Spin–orbit coupling takes the ground state's density of states at the Fermi level from 0.23 to 0.18 per eV per atom."]}}